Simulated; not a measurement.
{"formula": "YPS4", "space_group": "C2/m", "property": "relaxed structure and formation energy", "method": {"name": "r²SCAN+rVV10", "program": "dft", "known_error": "On layered crystals in our tests, it missed measured formation enthalpies by 0.08 eV per atom and volumes by 1.9% on average. Its competing phases and elements may have used any of our builds. Put on one zero, their energies agreed within 0.13 meV per atom in nine of ten, but about one magnetic run in fifty ended in another state."}, "notes": ["A learned potential took the relaxation's first steps, and DFT finished it. No distortion of lower symmetry was looked for, except any that an order of spins or orbitals brings, so the crystal may be unstable against one.", "The hull is built from a list of measured and predicted phases of these elements, in the same method. Most of those were relaxed by a learned potential and then loosely by DFT, which in a few left the potential's cell as it was.", "In our tests the cohesive energies of 22 transition metals missed by 0.4 eV per atom on average, and a compound carries its elements' errors in proportion.", "A label such as S1 counts that element's sites, in the structure's order.", "The gap in r²SCAN+rVV10 is typically 20 to 30% too narrow, by our tests."], "values": {"formation_energy_eV_per_atom": -1.15, "energy_above_hull_meV_per_atom": 85, "cohesive_energy_eV_per_atom": 4.52, "band_gap_eV": 1.93, "gap_is_direct": false, "least_direct_gap_eV": 1.99, "density_g_per_cm3": 2.77, "volume_Å3_per_atom": 24.8, "magnetic_order": "none", "dimensions_of_bonding": 2, "is_polar": false, "nearest_neighbours_Å": {"P–S": 2.01, "Y–S": 2.69}, "neighbours": {"Y": "6 S (2 at 2.69, 2 at 2.78 and 2 at 2.79 Å) [YS₆ octahedron, angles 75 to 101°]", "P": "4 S (2 at 2.01, 1 at 2.07 and 1 at 2.11 Å)", "S1": "1 P at 2.07 Å and 2 Y at 2.78 Å", "S2": "1 P at 2.11 Å and 2 Y at 2.79 Å", "S3": "1 P at 2.01 Å and 1 Y at 2.69 Å"}, "lowest_mixture_of_other_formulas": [{"formula": "P4S10", "space_group": "P-1", "share_of_atoms": 0.583, "formation_energy_eV_per_atom": -0.209, "structure_is_from": "the Materials Project"}, {"formula": "Y2S3", "space_group": "Pnma", "share_of_atoms": 0.417, "formation_energy_eV_per_atom": -2.427, "structure_is_from": "the Materials Project"}], "energy_above_that_mixture_meV_per_atom": -17}, "measured": ["Measured on YPS4 (I41/acd): volume 22.47 Å³/atom (diffraction)."], "structure": {"cell": {"a": 11.349, "b": 8.407, "c": 6.253, "beta": 93.81}, "sites": [["Y", "4g", 0, 0.2449, 0], ["P", "4i", 0.1985, 0, 0.8123], ["S", "4i", 0.1537, 0, 0.1283], ["S", "4i", 0.3833, 0, 0.7935], ["S", "8j", 0.1357, 0.2001, 0.6688]], "relaxed_in": "r²SCAN+rVV10", "before_relaxation": {"source": "a calculated one from the Open Quantum Materials Database", "space_group": "C2/m", "cell": {"a": 11.268, "b": 8.43, "c": 6.599, "beta": 92.94}, "sites": [["Y", "4g", 0, 0.2462, 0], ["P", "4i", 0.1989, 0, 0.8142], ["S", "4i", 0.1545, 0, 0.1159], ["S", "4i", 0.3861, 0, 0.7946], ["S", "8j", 0.1348, 0.1994, 0.678]]}}, "notes_on_the_results": {"notes": ["Through its 6 S, Y shares edges with 2 Y and 2 P, and corners with 2 P. Through its 4 S, P shares edges with 2 Y, and corners with 2 Y.", "The strongest bonds, judged by their lengths, form layers, and the shortest contact between those is S–S at 3.55 Å.", "The formation energy is relative to hcp Y (ferromagnetic in r²SCAN+rVV10, unlike the real metal; the moments lower that metal by about 40 meV per Y atom), black P (measured enthalpies usually start from red P or else from white P, which lies higher) and orthorhombic S₈.", "The crystal lies 85 meV per atom above another structure of this formula, a measured one (COD 1536859) in space group I4_1/acd. That structure has a formation energy of −1.235 eV per atom and 22.5 Å³ per atom, and is listed with 48 atoms in its primitive cell. On its own mesh of k-points, that structure's gap is 2.6 eV in r²SCAN+rVV10.", "The Y₂S₃ in the mixture lies 10 meV per atom below a measured form, which is in space group P2_1/m (COD 4030479).", "No moments survive from a start with parallel spins.", "The band gap is indirect, from a point near k = (0.2, 0, −0.29) to the zone-boundary point k = (0, 0, 0.5). At their nearest, the two edges' k-points lie 0.24 Å⁻¹ apart. The least direct gap lies at a point near k = (0.11, 0, −0.3). Here k is in the reciprocal axes of the conventional cell."]}, "run_times": {"relaxation_and_ground_state": ["The learned potential PET-MAD, first guess at the structure, which DFT may not use (12 atoms): 10 s on 4 vCPUs (Intel Xeon).", "r²SCAN+rVV10 single point (12 atoms, 30 k-points, spin-polarised): 14 s on 4 vCPUs (AMD EPYC).", "r²SCAN+rVV10 relaxation, 3 runs (12 atoms): from 6 s (144 k-points, 2 steps) to 9 s (30 k-points, 2 steps) on 16 vCPUs (AMD EPYC), summing to 24 s.", "r²SCAN+rVV10 single point with band energies, 3 runs (12 atoms, 30 k-points): from 4 s (bands at 64 k-points) to 8 s (bands at 77 k-points) on 16 vCPUs (AMD EPYC), summing to 17 s.", "Together these used 13 vCPU-minutes."]}}